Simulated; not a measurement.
{"formula": "BiMo2S2", "space_group": "P2_1/m", "property": "Bader charges", "method": {"name": "r²SCAN, with Bader's analysis of the density", "program": "our DFT code", "known_error": "In our tests on over 100 crystals, our DFT code's and VASP's mean charges of an element differed by 0.01 e in the median, and by about 0.3 e at most, in perchlorates, where our DFT code's match a calculation with all the electrons."}, "notes": ["Sites are numbered by element in the order of the structure's list, and are given only where an element's atoms differ by 0.05 e or more.", "A Bader charge is not an oxidation state: in a salt it's usually smaller, and in an alloy it also counts how the atoms share the space.", "Our own script averages the atoms' charges, and gives any maximum of the density on a bond between two like atoms of a non-metal or metalloid to those atoms.", "Electrons between the atoms, as in an electride, count as an atom's unless the density has a maximum there.", "The values leave out spin–orbit coupling."], "values": {"mean_charges_e": {"Bi": -0.27, "Mo": 0.91, "S": -0.77}, "charges_of_unlike_sites_e": {"Mo1": 0.97, "Mo2": 0.84, "S1": -0.84, "S2": -0.71}, "mean_basin_volumes_Å3": {"Bi": 28.6, "Mo": 14.6, "S": 21.7}}, "structure": {"cell": {"a": 6.658, "b": 3.238, "c": 9.88, "beta": 108.23}, "sites": [["Bi", "2e", 0.0153, 0.25, 0.1679], ["Mo", "2e", 0.1011, 0.25, 0.6101], ["Mo", "2e", 0.3461, 0.25, 0.0213], ["S", "2e", 0.4592, 0.25, 0.8173], ["S", "2e", 0.7345, 0.25, 0.4943]], "relaxed_in": "r²SCAN", "starting_structure": "a calculated one from the Alexandria database"}, "ground_state": {"method": "r²SCAN", "program": "our DFT code", "energy_above_hull_meV_per_atom": 73, "magnetic_order": "none"}, "run_times": {"this_property": ["Our DFT code, r²SCAN single point with Bader charges (10 atoms, 432 k-points): 7 s on 16 vCPUs (AMD EPYC)."]}}